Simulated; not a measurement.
{"formula": "LiH2PO4", "space_group": "Pna2_1", "property": "electronic permittivity and Born charges", "method": {"name": "HSE06 perturbation theory, with the ions held, on the structure from r²SCAN", "program": "dft", "known_error": "In our tests of HSE06 on 19 crystals without moments, the electronic permittivity was typically 2% from the measured one, and at worst 35% too low, but no tested crystal was molecular or hydrogen-bonded."}, "notes": ["The indices and the reflectance, at normal incidence, hold well below the gap and above the vibrations, and the polarisability is by Clausius and Mossotti's relation. A single permittivity is a mean over directions, and the single index and the reflectance follow from the mean electronic permittivity. The principal indices are listed lowest first, and the birefringence is their spread.", "Tensors have x along a and y in the plane of a and b, and a Born tensor is that of the atom at its site's listed position, with a row for each direction of the field. An element's sites are numbered in the structure's order.", "The structure's stability wasn't tested in HSE06.", "The remaining notes are on the crystal's structure and ground state.", "The gap in r²SCAN is typically 20 to 30% too narrow, by our tests."], "structure": {"cell": {"a": 6.249, "b": 7.606, "c": 6.862}, "sites": [["Li", "4a", 0.0128, 0.2299, 0], ["H", "4a", -0.0217, 0.1055, 0.5627], ["H", "4a", 0.0452, 0.6415, 0.8859], ["P", "4a", 0.2022, 0.571, 0.1732], ["O", "4a", 0.0667, 0.4087, 0.1936], ["O", "4a", 0.0695, 0.004, 0.5994], ["O", "4a", 0.1154, 0.6951, 0.0057], ["O", "4a", 0.2293, 0.6854, 0.3495]], "relaxed_in": "r²SCAN", "starting_structure": "a measured one from the Crystallography Open Database"}, "values": {"electronic_permittivity": 2.2, "refractive_index": 1.48, "principal_refractive_indices": [1.471, 1.486, 1.487], "birefringence": 0.016, "reflectance_below_the_gap": 0.038, "electronic_polarisability_Å3_per_formula_unit": 5.55, "electronic_permittivity_tensor": [[2.16, 0, 0], [0, 2.21, 0], [0, 0, 2.21]], "born_charges_e": [{"site": "Li", "mean": 1.08, "tensor": [[1.02, 0.08, -0.03], [-0.05, 1.14, 0.05], [-0.01, 0, 1.08]]}, {"site": "H1", "mean": 0.68, "tensor": [[0.64, -0.5, 0.16], [-0.38, 1.0, -0.17], [0.1, -0.12, 0.4]]}, {"site": "H2", "mean": 0.86, "tensor": [[0.67, 0.26, 0.6], [0.24, 0.46, 0.42], [0.61, 0.42, 1.45]]}, {"site": "P", "mean": 3.13, "tensor": [[3.25, -0.07, 0.24], [0.19, 3.08, -0.04], [-0.08, -0.23, 3.06]]}, {"site": "O1", "mean": -1.52, "tensor": [[-1.32, -0.5, 0.21], [-0.53, -1.71, 0.13], [0.34, 0.26, -1.54]]}, {"site": "O2", "mean": -1.33, "tensor": [[-1.79, -0.04, -0.38], [0.07, -1.25, -0.03], [-0.38, -0.06, -0.94]]}, {"site": "O3", "mean": -1.49, "tensor": [[-1.21, 0.36, -0.61], [0.16, -1.41, 0.1], [-0.52, 0.15, -1.86]]}, {"site": "O4", "mean": -1.41, "tensor": [[-1.26, -0.05, -0.14], [-0.08, -1.31, -0.41], [-0.07, -0.44, -1.65]]}]}, "ground_state": {"method": "r²SCAN", "program": "dft", "energy_above_hull_meV_per_atom": 0, "magnetic_order": "none"}, "run_times": {"this_property": ["HSE06 single point (32 atoms, 8 k-points): 13 s on 16 vCPUs (AMD EPYC).", "HSE06 DFPT permittivity and Born charges with their ground state (32 atoms, 8 k-points, further k-points of its own for the field's response): 56 s on 16 vCPUs (AMD EPYC).", "Together these used 18 vCPU-minutes."]}}